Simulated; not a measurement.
{"material": "amorphous SiO₂/largely crystalline HfO₂ with an oxide layer of 75% In and 25% Mg", "family": "dipole layers between amorphous silica and largely crystalline hafnia", "design": {"dopant": "Mg", "codopant": "In", "share": 75}, "added_cations_1e14_per_cm2": {"In": 5.44, "Mg": 1.81}, "method": "Learned potentials made this structure. NEP89 quenched the two films, and PET-MAD relaxed them, and then, with every mass set to 25 u, melted the middle of the stack at 5000 K, held it at 3200 K for 4.5 ps, cooled it to 1400 K in 9 ps and then to 100 K, and relaxed it. r²SCAN at 500 eV (PAW, Γ point, dipole correction) then relaxed it for up to 12 steps, towards 0.12 eV/Å. Atoms tagged 0 stayed where the potentials put them, and those tagged 2 moved as one body. The undoped stacks' and crystalline oxides' values were calculated beforehand in the DFT code, with the same PAW files. A threshold shift is the vacuum step of a blank, which is the same stack with a layer of HfO₂, less this stack's.", "check_against_measurements": "This method missed its check: for six elements, differences between mean shifts were 0.32 V off, where 0.25 was allowed and predicting no change gives 0.44. That supports a large change's direction, and not its size. The other quantities are unchecked. No measured shift was compared for In.", "limits": "There is no silicon channel, gate metal or fixed charge, and the layer was put at the interface by hand. The potentials have no explicit long-range electrostatics. PET-MAD's energies favour large dipoles more than r²SCAN's do, so it probably exaggerates differences between layers. The slab's free faces can set its gap. The melt's height is fixed by an assumed volume for each oxide, which the added thickness mostly repeats.", "note": "This is one small glass. Its step scatters from glass to glass by 0.6 to 1.2 V, depending on the layer, so only the mean of many is a prediction. A state's shares are as the DFT code divides it among the atoms, and another division would give other shares.", "zero_of_the_shifts": "The blank only adds HfO₂ to HfO₂, which should shift nothing, yet its vacuum step lies 0.26 ± 0.05 V from that of the stack with no layer, for an unknown cause. So the zero of these shifts is unsure by about that much, and those from the blank were mostly more negative than the measured ones.", "threshold_shift_of_all_cells_V": {"mean": -0.276, "standard_error": 0.065, "cells": 128, "mean_from_the_stack_with_no_layer": -0.012}, "r2SCAN": {"vacuum_step_hafnia_less_silica_eV": -0.478, "slab_gap_eV": 3.02, "highest_filled_state_shares": {"O": 0.95, "Si": 0.0, "Hf": 0.05, "In": 0.0, "Mg": 0.0}, "lowest_empty_state_shares": {"O": 0.55, "Si": 0.06, "Hf": 0.03, "In": 0.34, "Mg": 0.02}, "threshold_shift_V": -1.218, "largest_force_left_eV_per_angstrom": 0.102, "dopants": {"In": {"effective_coordination_number": 4.71, "oxygen_bond_angstrom": 2.123, "share_of_its_oxygens_on_Si": 0.35, "share_of_its_oxygens_on_Hf": 0.61}, "Mg": {"effective_coordination_number": 3.76, "oxygen_bond_angstrom": 1.992, "share_of_its_oxygens_on_Si": 0.57, "share_of_its_oxygens_on_Hf": 0.43}}, "Si_O_Si_bridges": 42, "oxygens_on_one_Si": 11, "O_O_bonds": 0}, "structure_from_the_learned_potentials": {"cell_angstrom": [10.5, 10.5, 29.0], "elements": "O O O O O Si Si O O O O O O O Si O O Si O O O Si Si Si Si O O Si O O O Si O Si O O O O O O O Si O O O Si O Si O O Si Si O O Si O Si O O Si Si O O O Si O Si O O Si O Si O O O O Hf Hf O Hf Hf O O O O O O O O Hf O O Hf Hf O Hf O Hf Hf O O O Hf O Hf Hf O Hf O Hf O O O O Hf O Hf Hf O Hf O Hf O Hf O O O O O O O O O O O O O O O Hf Hf Hf O O O In In In In O O O O Mg O O In O O Mg In O O", "tags": "0001000011000001111000010111010011111001001001101011111011010011100111102112122122111112222121222111112112221121221212221112111222121122212121121111111111111111111", "positions_angstrom": [[8.595, 2.858, 5.347], [7.49, 2.323, 7.658], [4.572, 2.184, 7.942], [5.361, 5.735, 11.238], [8.938, 7.068, 8.599], [7.246, 3.088, 6.248], [4.482, 1.883, 6.353], [7.182, 4.684, 6.531], [8.221, 3.306, 11.984], [4.672, 0.183, 9.728], [0.291, 10.341, 8.012], [3.583, 8.041, 5.896], [9.866, 8.601, 6.306], [5.073, 6.066, 6.46], [10.054, 2.414, 5.95], [1.589, 2.904, 12.791], [2.202, 5.516, 12.157], [4.328, 1.814, 9.568], [5.302, 2.991, 10.329], [5.875, 2.416, 5.669], [7.478, 7.368, 6.497], [3.532, 6.531, 6.5], [8.811, 2.454, 8.58], [4.208, 7.935, 14.174], [6.568, 6.095, 7.034], [8.989, 3.712, 9.557], [2.298, 9.535, 10.565], [5.008, 2.694, 13.814], [2.935, 6.519, 8.02], [3.402, 4.7, 9.971], [10.207, 0.818, 5.612], [3.209, 9.513, 6.483], [2.962, 1.876, 10.441], [0.845, 9.129, 11.214], [7.99, 9.117, 13.909], [4.46, 1.272, 13.316], [8.967, 1.129, 9.508], [2.65, 5.409, 5.686], [6.499, 6.269, 8.655], [9.222, 1.632, 13.811], [4.184, 0.282, 6.108], [2.167, 3.931, 6.227], [1.099, 5.901, 9.75], [8.343, 9.506, 8.124], [10.048, 2.59, 7.56], [7.668, 6.786, 9.659], [6.622, 2.405, 13.766], [9.527, 10.202, 9.022], [8.088, 5.722, 10.763], [0.786, 3.398, 5.523], [4.611, 4.335, 10.949], [0.894, 6.024, 11.35], [10.044, 9.321, 10.258], [4.34, 8.049, 10.191], [2.481, 4.23, 13.08], [2.064, 4.099, 7.861], [3.651, 9.399, 9.618], [2.633, 8.081, 13.867], [1.741, 9.798, 5.888], [8.907, 4.379, 11.019], [8.673, 8.107, 7.33], [3.147, 9.31, 8.085], [0.681, 7.586, 11.708], [4.731, 9.325, 14.905], [5.41, 7.395, 11.239], [3.262, 2.797, 5.822], [2.335, 5.307, 8.932], [6.872, 7.853, 10.629], [5.088, 7.895, 12.744], [8.188, 2.893, 13.558], [7.837, 4.965, 17.646], [0.245, 10.005, 6.422], [4.007, 2.826, 23.586], [10.379, 4.691, 18.166], [4.142, 3.835, 12.575], [1.566, 2.826, 23.646], [8.947, 1.148, 19.594], [2.715, 4.575, 23.221], [9.215, 8.075, 21.632], [1.07, 9.983, 18.256], [0.127, 6.324, 22.122], [9.256, 9.83, 23.582], [5.166, 6.269, 19.998], [2.186, 9.204, 16.773], [2.563, 2.796, 19.724], [5.122, 9.888, 19.995], [4.751, 0.654, 17.607], [9.255, 2.83, 23.585], [6.814, 2.827, 23.639], [2.714, 1.075, 23.22], [6.495, 1.078, 21.821], [7.921, 9.919, 19.314], [7.961, 4.577, 23.213], [3.88, 4.455, 19.456], [1.566, 9.824, 23.645], [0.128, 2.827, 22.116], [9.218, 1.083, 21.628], [1.063, 2.831, 18.263], [3.819, 1.142, 19.412], [2.106, 0.836, 14.527], [5.04, 2.816, 19.902], [2.623, 9.744, 19.51], [2.714, 8.074, 23.222], [4.575, 3.414, 15.158], [1.158, 6.265, 18.31], [5.377, 6.328, 22.112], [6.491, 4.578, 21.822], [7.962, 8.076, 23.214], [2.082, 6.473, 16.528], [3.63, 5.126, 16.084], [3.967, 1.078, 21.634], [2.689, 6.494, 19.498], [6.815, 6.328, 23.638], [4.008, 9.83, 23.592], [9.067, 8.065, 19.472], [3.966, 8.081, 21.635], [3.937, 8.143, 19.58], [7.964, 1.078, 23.212], [1.243, 1.076, 21.83], [0.13, 9.825, 22.115], [10.368, 6.416, 20.007], [8.831, 4.526, 19.516], [10.257, 1.08, 18.071], [5.377, 2.827, 22.113], [7.812, 6.352, 19.83], [4.933, 5.053, 17.72], [10.376, 2.865, 19.982], [1.241, 4.578, 21.835], [1.568, 6.325, 23.653], [4.01, 6.328, 23.589], [10.361, 9.778, 20.011], [6.816, 9.828, 23.64], [7.874, 7.802, 17.656], [5.187, 8.001, 18.02], [9.212, 4.583, 21.63], [3.964, 4.581, 21.632], [9.256, 6.326, 23.594], [7.881, 2.775, 19.41], [1.243, 8.071, 21.833], [8.591, 8.531, 15.737], [5.376, 9.828, 22.116], [6.471, 6.348, 18.299], [10.251, 9.503, 15.332], [6.493, 8.078, 21.823], [9.775, 6.802, 15.571], [3.414, 0.186, 16.02], [6.311, 9.809, 17.996], [1.215, 7.951, 15.347], [2.554, 1.008, 12.36], [0.266, 3.21, 16.298], [2.476, 4.386, 17.835], [4.54, 6.6, 15.062], [8.583, 4.128, 14.448], [9.604, 10.207, 13.571], [2.307, 4.581, 14.603], [10.257, 4.945, 11.726], [0.636, 2.242, 14.626], [2.28, 1.217, 17.779], [7.285, 10.056, 16.21], [6.42, 10.16, 14.443], [9.348, 4.842, 16.169], [0.714, 10.228, 12.393], [0.124, 8.086, 18.053]]}, "structure_after_r2SCAN": {"cell_angstrom": [10.5, 10.5, 29.0], "elements": "O O O O O Si Si O O O O O O O Si O O Si O O O Si Si Si Si O O Si O O O Si O Si O O O O O O O Si O O O Si O Si O O Si Si O O Si O Si O O Si Si O O O Si O Si O O Si O Si O O O O Hf Hf O Hf Hf O O O O O O O O Hf O O Hf Hf O Hf O Hf Hf O O O Hf O Hf Hf O Hf O Hf O O O O Hf O Hf Hf O Hf O Hf O Hf O O O O O O O O O O O O O O O Hf Hf Hf O O O In In In In O O O O Mg O O In O O Mg In O O", "tags": "0001000011000001111000010111010011111001001001101011111011010011100111102112122122111112222121222111112112221121221212221112111222121122212121121111111111111111111", "positions_angstrom": [[8.595, 2.858, 5.347], [7.49, 2.323, 7.658], [4.572, 2.184, 7.942], [5.396, 5.79, 11.182], [8.938, 7.068, 8.599], [7.246, 3.088, 6.248], [4.482, 1.883, 6.353], [7.182, 4.684, 6.531], [8.157, 3.383, 11.904], [4.716, 0.186, 9.717], [0.291, 10.341, 8.012], [3.583, 8.041, 5.896], [9.866, 8.601, 6.306], [5.073, 6.066, 6.46], [10.054, 2.414, 5.95], [1.61, 2.986, 12.571], [2.229, 5.624, 12.156], [4.373, 1.817, 9.56], [5.345, 3.02, 10.283], [5.875, 2.416, 5.669], [7.478, 7.368, 6.497], [3.532, 6.531, 6.5], [8.811, 2.454, 8.58], [4.212, 8.209, 13.993], [6.568, 6.095, 7.034], [9.019, 3.738, 9.526], [2.333, 9.526, 10.547], [5.074, 2.862, 13.799], [2.935, 6.519, 8.02], [3.411, 4.706, 9.962], [10.207, 0.818, 5.612], [3.209, 9.513, 6.483], [3.009, 1.879, 10.42], [0.868, 9.164, 11.191], [7.962, 9.507, 13.694], [4.478, 1.419, 13.41], [8.965, 1.13, 9.508], [2.65, 5.409, 5.686], [6.499, 6.269, 8.655], [9.317, 1.938, 13.739], [4.184, 0.282, 6.108], [2.167, 3.931, 6.227], [1.109, 5.918, 9.749], [8.343, 9.506, 8.124], [10.048, 2.59, 7.56], [7.674, 6.81, 9.642], [6.668, 2.434, 13.717], [9.527, 10.202, 9.022], [8.112, 5.771, 10.749], [0.786, 3.398, 5.523], [4.668, 4.379, 10.888], [0.9, 6.077, 11.349], [10.059, 9.31, 10.232], [4.375, 8.042, 10.075], [2.521, 4.26, 12.954], [2.064, 4.099, 7.861], [3.676, 9.414, 9.599], [2.66, 8.494, 13.637], [1.741, 9.798, 5.888], [8.924, 4.426, 10.978], [8.673, 8.107, 7.33], [3.147, 9.31, 8.085], [0.671, 7.631, 11.709], [4.817, 9.535, 14.748], [5.439, 7.453, 11.153], [3.262, 2.797, 5.822], [2.335, 5.307, 8.932], [6.904, 7.914, 10.564], [5.109, 8.057, 12.597], [8.182, 3.086, 13.503], [7.8, 5.361, 17.411], [0.245, 10.005, 6.422], [4.003, 3.234, 23.32], [10.35, 5.089, 17.91], [4.188, 3.904, 12.495], [1.561, 3.233, 23.381], [8.933, 1.539, 19.335], [2.71, 4.982, 22.955], [9.211, 8.482, 21.366], [1.059, 10.36, 18.001], [0.122, 6.732, 21.856], [9.251, 10.237, 23.317], [5.146, 6.67, 19.737], [2.241, 9.454, 16.605], [2.539, 3.168, 19.472], [5.119, 10.29, 19.729], [4.754, 1.036, 17.365], [9.251, 3.237, 23.319], [6.809, 3.234, 23.374], [2.709, 1.482, 22.954], [6.49, 1.485, 21.556], [7.921, 10.304, 19.089], [7.956, 4.984, 22.948], [3.86, 4.842, 19.219], [1.561, 10.231, 23.379], [0.124, 3.234, 21.85], [9.213, 1.491, 21.363], [1.028, 3.202, 18.019], [3.804, 1.537, 19.159], [2.074, 1.009, 14.409], [5.024, 3.222, 19.632], [2.612, 10.159, 19.264], [2.71, 8.481, 22.956], [4.722, 3.718, 15.071], [1.123, 6.662, 18.015], [5.372, 6.735, 21.846], [6.486, 4.985, 21.557], [7.957, 8.483, 22.948], [1.948, 6.707, 16.15], [3.588, 5.383, 15.897], [3.963, 1.485, 21.369], [2.675, 6.919, 19.167], [6.81, 6.735, 23.372], [4.003, 10.237, 23.326], [9.054, 8.453, 19.226], [3.961, 8.488, 21.37], [3.91, 8.55, 19.314], [7.96, 1.485, 22.946], [1.238, 1.483, 21.565], [0.125, 10.232, 21.85], [10.367, 6.815, 19.734], [8.813, 4.919, 19.266], [10.242, 1.454, 17.81], [5.372, 3.234, 21.848], [7.795, 6.754, 19.586], [4.9, 5.434, 17.488], [10.356, 3.263, 19.719], [1.236, 4.985, 21.569], [1.563, 6.732, 23.387], [4.006, 6.735, 23.323], [10.373, 10.17, 19.738], [6.811, 10.235, 23.374], [7.841, 8.2, 17.418], [5.168, 8.391, 17.758], [9.208, 4.99, 21.364], [3.959, 4.988, 21.366], [9.251, 6.734, 23.328], [7.873, 3.166, 19.151], [1.238, 8.479, 21.568], [8.558, 8.92, 15.516], [5.372, 10.235, 21.851], [6.443, 6.739, 18.06], [10.241, 9.882, 15.17], [6.488, 8.485, 21.558], [9.695, 7.174, 15.28], [3.484, 0.418, 15.82], [6.315, 10.19, 17.765], [1.193, 8.334, 15.106], [2.566, 1.068, 12.327], [0.168, 3.576, 16.098], [2.445, 4.759, 17.609], [4.425, 6.832, 14.833], [8.387, 4.416, 14.308], [9.595, 10.541, 13.384], [2.323, 4.454, 14.511], [10.267, 4.984, 11.713], [0.728, 2.515, 14.546], [2.258, 1.588, 17.5], [7.293, 10.48, 15.994], [6.396, 10.608, 14.23], [9.29, 5.229, 15.922], [0.714, 10.333, 12.288], [0.083, 8.472, 17.773]]}, "run_times": ["melt and quench of 2 cells with the learned potential PET-MAD, 64 runs (163 atoms): 2,043 to 5,865 s each on 4 vCPUs (AMD EPYC, Intel Xeon).", "r²SCAN relaxation, 128 runs (163 atoms): 87 to 713 s each on 16 vCPUs (AMD EPYC, Intel Xeon).", "HSE06 single point, 4 runs (163 atoms): 634 to 851 s each on 16 vCPUs (AMD EPYC, Intel Xeon)."]}